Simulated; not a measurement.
{"formula": "WMoS4", "space_group": "Amm2", "property": "quasiparticle band gap", "method": {"name": "G₀W₀ from r²SCAN, without phonons or spin–orbit coupling, but for the values that name the coupling", "program": "dft", "known_error": "In our tests on nine chalcogenides, nitrides and silicides of early transition metals, G₀W₀ from r²SCAN missed the measured gap by 0.15 eV on average, and was usually too wide."}, "notes": ["For the gap with spin–orbit coupling, each band edge is moved as the coupling moves it in r²SCAN.", "The DFT code gives the quasiparticle levels, and our own scripts extrapolate them in plane waves and k-points and interpolate them onto a denser mesh of k-points.", "Coordinates of k are in the reciprocal axes of the conventional cell."], "caution": "The crystal's structure or ground state is in some doubt; see the notes after the results.", "structure": {"cell": {"a": 3.179, "b": 12.642, "c": 5.488}, "sites": [["W", "2a", 0, 0, 0], ["Mo", "2b", 0.5, 0, 0.4978], ["S", "4d", 0, 0.1233, 0.3319], ["S", "4e", 0.5, 0.1231, 0.8329]], "relaxed_in": "r²SCAN+rVV10", "starting_structure": "a calculated one from the Open Quantum Materials Database"}, "values": {"band_gap_eV": 1.52, "gap_type": "indirect", "valence_top_at": "zone-boundary point k = (0, 1, 0)", "conduction_bottom_at": "near k = (0.33, 0, 0)", "least_direct_gap_eV": 2.11, "least_direct_gap_at": "near k = (0.33, 0, 0)", "numerical_error_eV": 0.06, "quasiparticle_weight_at_valence_top": 0.75, "quasiparticle_weight_at_conduction_bottom": 0.76, "gap_between_the_same_states_in_r²SCAN_eV": 1.12, "gap_between_the_same_states_with_bare_exchange_eV": 5.8, "band_gap_with_spin_orbit_eV": 1.48, "least_direct_gap_with_spin_orbit_eV": 1.93}, "measured": ["Measured on MoWS4 (alloy, P63/mmc): band gap 1.4 eV (photoluminescence at ambient conditions).", "Measured on MoWS4 (alloy, P63/mmc): smallest direct gap 1.85 eV (photoluminescence).", "Measured on Mo0.5W0.5S2 (alloy, P63/mmc): smallest direct gap 1.86 eV (300 K, A exciton transition energy, exciton binding not added).", "Measured on MoWS4 (alloy, P63/mmc): smallest direct gap 1.92 eV (80 K, reflectance)."], "ground_state": {"method": "r²SCAN+rVV10", "program": "dft", "energy_above_hull_meV_per_atom": 3, "band_gap_eV": 1.11, "band_gap_with_spin_orbit_eV": 1.07, "magnetic_order": "none"}, "notes_on_the_results": {"notes": ["G₀W₀ starts from r²SCAN without rVV10, whose gap on this structure is 1.12 eV.", "On 96 k-points, with the screening and the empty bands cut off at 100 eV, G₀W₀'s gap is an unconverged 1.49 eV. Extrapolating the mesh, from 48 and 96 points, changes that by −0.01 eV. Extrapolating the basis, by runs with harder PAW files and cutoffs of up to 260 eV on a coarser mesh, and by a remainder that is fitted to higher cutoffs in small cells, changes it by +0.04 eV. An edge lies between the mesh's points, where the correction is interpolated. The numerical error is about ±0.06 eV, mostly from the basis.", "The remaining notes are on the crystal's structure and ground state.", "The crystal's relaxation moved far from the starting structure."]}, "run_times": {"this_property": ["G₀W₀@r²SCAN quasiparticle energies with their ground state, 6 runs (6 atoms): from 8 s (8 k-points, 276 bands, 100 eV screening cutoff) to 72 s (8 k-points, 1,083 bands, 260 eV screening cutoff) on 4 vCPUs (AMD EPYC), summing to 3.5 min.", "r²SCAN+rVV10 single point with band energies, 2 runs (6 atoms, 105 k-points): 7 s (bands at 1 k-point) and 9 s (bands at 31 k-points) on 4 vCPUs (AMD EPYC).", "r²SCAN single point, 2 runs (6 atoms): 4 s (105 k-points) and 7 s (324 k-points) on 4 vCPUs (AMD EPYC).", "r²SCAN single point with band energies, 4 runs (6 atoms, 105 k-points): from 5 s (bands at 39 k-points) to 9 s (bands at 109 k-points) on 4 vCPUs (AMD EPYC), summing to 28 s.", "r²SCAN+SOC single point with band energies (6 atoms, 105 k-points, with a search for the band edges over many further k-points): 9 s on 16 vCPUs (AMD EPYC).", "Together these used 20 vCPU-minutes."]}}